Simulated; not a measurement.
{"formula": "RbLiCrO4", "space_group": "P6_3", "property": "large polarons", "method": {"name": "r²SCAN, by Fröhlich's model and Feynman's solution of it, from the band masses, the Born charges and the vibrations at Γ", "program": "dft", "known_error": "In our tests on six simple semiconductors and halides, the electrons' coupling lay within 20% of the value that follows from measurements in five (listed by Devreese, arXiv:cond-mat/0004497) and was half of it in CuCl (whose measured phonon we took from memory), and holes, edges of d or f bands and compounds of Pb, Bi or Po weren't tested."}, "notes": ["Masses are in electron masses, at the polar phonons' energy from each band edge, and α is the Fröhlich coupling. The model leaves out short-range forces, which can trap a carrier whatever its α.", "Here k is in the reciprocal vectors of the cell that is given.", "The remaining notes are on the crystal's structure and ground state.", "In a chromate or an alkali metal's vanadate, the gap in r²SCAN can be too wide, as four were by 15 to 23% in our tests."], "structure": {"cell": {"a": 5.363, "c": 9.194}, "sites": [["Rb", "2a", 0, 0, 0], ["Li", "2b", "1/3", "2/3", 0.1846], ["Cr", "2b", "1/3", "2/3", 0.7965], ["O", "2b", "1/3", "2/3", 0.9751], ["O", "6c", 0.0371, 0.384, 0.7396]], "relaxed_in": "r²SCAN", "starting_structure": "a calculated one from the Materials Project"}, "values": {"electron_frohlich_coupling": 11.7, "electron_polaron_binding_meV": null, "electron_polaron_mass_m_e": null, "hole_frohlich_coupling": null, "hole_polaron_binding_meV": null, "hole_polaron_mass_m_e": null, "mean_longitudinal_polar_phonon_meV": 40}, "ground_state": {"method": "r²SCAN", "program": "dft", "energy_above_hull_meV_per_atom": 0, "magnetic_order": "none"}, "notes_on_the_results": {"notes": ["ε∞ is 2.69 and ε₀ is 5.73, and 1/ε∞ − 1/ε₀, as a mean over directions, is 0.197. The longitudinal polar modes that screen most lie between 14 and 123 meV. One mean stands for them only roughly.", "Electrons, at K: the conductivity mass is 7.8, and α uses ⟨√m⟩² = 8.4. Summed over the polar modes, α is 11.72, and with a mean phonon of 40 meV the length √(ħ/2mω) is 3.4 Å. The polaron is bound by 695 meV, and its mass is 3200. With the band's anisotropy, the coupling adds to the polaron's mass, to first order, as α = 16.27 would in a round band. By direction and band, the masses run from about 2.3 to 20 or more, so one mass stands for them only roughly. The polaron's binding and mass count as no value, since so strongly coupled a carrier may well trap itself and hop, which a large polaron's model doesn't describe. Many carriers would lie further from the edge than the band was followed, so the conductivity mass and the polaron's mass are rough.", "Holes, at a point near k = (0, 0, 0.3): the conductivity mass is 5.9, and α uses ⟨√m⟩² = 5.3. Summed over the polar modes, α is 9.21, and with a mean phonon of 40 meV the length √(ħ/2mω) is 4.3 Å. The polaron is bound by 476 meV, and its mass is 450. The polaron's binding and mass are unsure, since so strongly coupled a carrier may well trap itself and hop, which a large polaron's model doesn't describe. None of these numbers for the holes counts as a value, since in r²SCAN another valley at M, or a flat stretch of the band, lies within 0.05 eV of their edge, and the model leaves that out.", "Each band within 0.12 eV of an edge is calculated out to 0.4 Å⁻¹ from it, and interpolated smoothly between the calculated directions. The conductivity mass is from the carriers' mean squared speed in those bands, by Boltzmann's weights. Their kT is set to two fifths of the phonons' energy, so that a parabolic band's current would be carried at that energy.", "For the coupling and the range of masses, a band is taken as a parabola in each direction, which understates α and the polaron's mass where it flattens further out. Where it doesn't reach the phonons' energy, the parabola is fitted where it comes nearest to that, and is rough. In the coupling, a split-off band counts by its Boltzmann factor at 300 K, or is left out if it's over 0.04 eV away and flat in some direction. A polaron's mass is the conductivity mass times the factor that Feynman's whole solution gives for the ellipsoid that best fits its band."]}, "run_times": {"this_property": ["r²SCAN DFPT Γ-point phonons, permittivity and Born charges with their ground state (14 atoms, 75 k-points, further k-points of its own for the field's response): 16 s on 16 vCPUs (AMD EPYC).", "r²SCAN single point with band energies, 2 runs (14 atoms, 75 k-points): 4 s (bands at 71 k-points) and 7 s (bands at 63 k-points) on 16 vCPUs.", "r²SCAN single point with band energies, 4 runs (14 atoms, 75 k-points): from 6 s to 15 s (both of those: bands at 7 k-points) on 4 vCPUs (Intel Xeon), summing to 36 s.", "Together these used 9.6 vCPU-minutes."]}}